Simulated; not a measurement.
{"formula": "CuBe2", "space_group": "Fd-3m", "property": "plasma frequency and Fermi velocity", "method": {"name": "r²SCAN", "program": "The DFT code and BoltzTraP2 26.3.1", "known_error": "In our tests on 28 metals, its plasma frequencies missed the measured ones by 13% in the median and were mostly too high, most of all in the magnets Fe and FeSn, at 1.7 and 2.6 times the measured."}, "notes": ["BoltzTraP2 interpolated the bands from 328 irreducible k-points. The sums over the Fermi surface are at 300 K, without spin–orbit coupling. The plasma frequency is Drude's, unscreened. All electrons are taken to have one mean free path λ, which isn't calculated. Correlations that make electrons heavier are left out."], "structure": {"origin_choice": 2, "cell": {"a": 5.962}, "sites": [["Cu", "8a", 0.125, 0.125, 0.125], ["Be", "16d", 0.5, 0.5, 0.5]], "relaxed_in": "r²SCAN", "starting_structure": "a calculated one from the Materials Project"}, "values": {"plasma_frequency_eV": 5.96, "rms_fermi_velocity_1e5_m_per_s": 9.26, "resistivity_times_mean_free_path_1e-16_ohm_m2": 13.1}, "ground_state": {"method": "r²SCAN", "program": "dft", "energy_above_hull_meV_per_atom": 0, "magnetic_order": "none"}, "run_times": {"this_property": ["r²SCAN single point with band energies, 5 runs (6 atoms, 1,024 k-points): from 4 s (bands at 56 k-points) to 7 s (bands at 320 k-points) on 4 vCPUs (AMD EPYC), summing to 31 s.", "BoltzTraP2, band interpolation and Boltzmann transport, 3 runs (6 atoms, 4 bands): from 7 s (56 irreducible k-points) to 11 s (145 irreducible k-points) on 4 vCPUs, summing to 27 s.", "Together these used 3.9 vCPU-minutes."]}}